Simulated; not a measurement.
{"formula": "Lu2Ti4O11", "space_group": "C2/c", "property": "point defect", "of": {"defect": "interstitial H"}, "method": {"name": "HSE06 supercell at one k-point, with the atoms held where r²SCAN left them after a search in PBEsol, and corrected for its size", "program": "VASP 6.6.1, with our DFT code for the band gap and the permittivities, and pydefect 0.10.1 for the correction"}, "notes": ["Charges from +1 to −1 were calculated, in a supercell of 102 atoms whose images lie 10.0 Å apart. There, at one mean-value k-point, away from Γ, VASP relaxed eleven defect structures with PBEsol, and then, with r²SCAN, the best at each charge that the defect held. A relaxation stops, often at its first step in the second functional, once it is predicted to gain under 4 meV more in the first or 8 meV in the second, and that gain is counted. One that runs out of steps may have up to 50 meV left. The size correction (after Kumagai and Oba) uses a static permittivity of 18 to 47 by axis.", "Only its likeliest places were calculated, so a lower one may have been missed. Only the nearest neighbours are listed, so longer bonds may be left out.", "In such a compound of Ti, HSE06's gap may be too wide as well as too narrow, and the levels' depths err with it.", "The remaining notes are on the crystal's structure and ground state.", "In a wide-gap oxide of Ti, V, Nb, Ta, Mo or W, the gap in r²SCAN is typically 0 to 15% below the measured edge of absorption, by our tests."], "structure": {"cell": {"a": 13.235, "b": 4.991, "c": 12.79, "beta": 111.08}, "sites": [["Lu", "8f", 0.1883, -0.0021, 0.1156], ["Ti", "8f", 0.0319, 0.4815, 0.4031], ["Ti", "8f", 0.1118, 0.0161, 0.8236], ["O", "4e", 0, 0.6819, 0.25], ["O", "8f", 0.0427, 0.1607, 0.1681], ["O", "8f", 0.0763, 0.3504, 0.5551], ["O", "8f", 0.1275, 0.2024, 0.9545], ["O", "8f", 0.1641, 0.3103, 0.39], ["O", "8f", 0.2202, 0.1539, 0.7885]], "relaxed_in": "r²SCAN", "starting_structure": "a guess, made by putting other elements into another crystal's structure, and relaxing or resizing it with learned potentials"}, "values": {"host_band_gap_eV": 4.81, "stable_charges": [1, 0], "further_charges_may_be_stable": true, "transition_levels": [{"charges": "+1/0", "above_valence_band_eV": 4.01, "below_conduction_band_eV": 0.8}]}, "ground_state": {"method": "r²SCAN", "program": "our DFT code", "energy_above_hull_meV_per_atom": 5, "magnetic_order": "none"}, "notes_on_the_results": {"notes": ["VASP then ran HSE06 on three of the defect's structures and on the perfect cell, with the atoms held. Those are the states that were stable in r²SCAN or might become so, and the hybrid hasn't tested any other charge. The valence-band top is the perfect cell's highest level, moved by r²SCAN's step from its k-point to the true top, and the gap of 4.8 eV is HSE06's by our DFT code.", "As the Fermi level rises through the gap, the defect's charge goes from +1 to 0. (+1/0) lies 4.01 eV above the valence-band top and 0.80 eV below the conduction-band bottom. No negative state was found to be stable in the gap (but no starting structure put a second electron into the first one's distortion).", "Counting from the valence-band top, the study from r²SCAN's energies, in the same gap, has (+1/0) at 3.93 eV. That study's energy at a charge of 0 isn't plain r²SCAN's, whose self-interaction tends to spread a carrier. The trapped electron's energy is taken from its orbital, as calculated in the same structure without that carrier.", "At a charge of +1, it has 1 O at 1.01 Å. At a charge of 0, with one unpaired electron and 63% of the atoms' spin on one Ti, it has 1 O at 0.99 Å.", "With self-interaction taken out, the study in r²SCAN traps an electron 0.87 eV from the conduction-band bottom, at a charge of 0. Methods can differ by half an eV or more on such a carrier, even on one structure."], "on_the_method": {"known_error": "This sort of defect wasn't checked systematically, but donors' levels deeper than 0.1 eV were 0.3 eV from measured ones on average, and anion vacancies' 0.5 eV."}}, "run_times": {"this_property": ["Our DFT code, r²SCAN single point (34 atoms, 30 k-points): 36 s on 4 vCPUs (Intel Xeon).", "Our DFT code, HSE06 single point with band energies (34 atoms, 25 k-points, bands at 5 k-points): 3.6 min on 16 vCPUs (AMD EPYC).", "Our DFT code, r²SCAN single point with band energies (34 atoms, 54 k-points, bands at 4 k-points): 7 s on 16 vCPUs (AMD EPYC).", "Our DFT code, r²SCAN DFPT Γ-point phonons, permittivity and Born charges with their ground state (34 atoms, 30 k-points, further k-points of its own for the field's response): 2.1 min on 16 vCPUs (AMD EPYC).", "pydefect, finite-size charge corrections, 20 runs: 2 to 4 s each on 4 vCPUs, summing to 51 s.", "Its runs, timed or not, include those on the perfect crystal, and the semilocal search for the defect's structures."]}}